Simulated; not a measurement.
{"formula": "Cs2HgO2", "space_group": "I4/mmm", "property": "surface energy and band edges", "of": {"face": "(1 1 0)", "termination": "Cs2HgO2, with Cs2HgO2 at 3.07 Å beneath it as cut"}, "method": {"name": "r²SCAN+rVV10 on a slab, with HSE06 for the band edges that are marked so", "program": "dft", "known_error": "In our tests on ten faces, ionisation energies were on average 0.4 eV off in HSE06 and 0.8 in r²SCAN, and up to 1.1 and 1.7 too low (MgO), and seven faces' affinities 0.3 and 0.4 eV off on average, and up to 0.9 and 1.2; the surface energy is untested."}, "notes": ["The band edges are the crystal's own, and leave out the face's states in the gap.", "The cut breaks 9.0 Cs–O (3.10 Å) bonds per nm², for the two new faces together.", "The slab is bare and stoichiometric. A learned potential (PET-OMat) chose its cut and starting positions, from which r²SCAN+rVV10 relaxed it, with its middle held. A reconstruction may have been missed.", "The values leave out spin–orbit coupling.", "The remaining notes are on the crystal's structure and ground state.", "The gap in r²SCAN+rVV10 is typically 20 to 30% too narrow, by our tests."], "values": {"surface_energy_J_per_m2": 0.24, "ionisation_energy_eV": 3.93, "electron_affinity_eV": 1.47, "ionisation_energy_hse06_eV": 4.58, "electron_affinity_hse06_eV": 1.14, "gap_at_face_eV": 2.26, "filled_surface_states_above_valence_top_eV": 0.2, "tensile_surface_stress_averaged_over_directions_N_per_m": 0.4, "outer_atoms_move_out_from_slab_middle_A": {"O": -0.1, "Cs": 0.03, "Hg": -0.09}}, "structure": {"cell": {"a": 4.347, "c": 14.501}, "sites": [["Cs", "4e", 0, 0, 0.3355], ["Hg", "2a", 0, 0, 0], ["O", "4e", 0, 0, 0.1354]], "relaxed_in": "r²SCAN+rVV10", "starting_structure": "a measured one from the Crystallography Open Database", "slab": {"atoms": 35, "thickness_A": 21.5, "surface_cell": {"a": 6.15, "b": 7.88, "gamma": 113.0}}}, "ground_state": {"method": "r²SCAN+rVV10", "program": "dft", "energy_above_hull_meV_per_atom": 0, "magnetic_order": "none"}, "run_times": {"this_property": ["The learned potential PET-OMat, first guess at the structure, which DFT may not use (5 atoms): 13 s on 4 vCPUs (AMD EPYC).", "The learned potential PET-OMat, screening and relaxations of candidate slabs, 3 runs (at most 128 atoms): from 27 s (1 face) to 7.0 min (13 faces) on 16 vCPUs (AMD EPYC), summing to 8.0 min.", "r²SCAN+rVV10 relaxation in a fixed cell, 4 runs (cell with vacuum): from 15 s (25 atoms, 9 k-points, 4 steps) to 26 s (30 atoms, 16 k-points, 5 steps) on 16 vCPUs (AMD EPYC), summing to 78 s.", "r²SCAN+rVV10 relaxation in a fixed cell, 2 runs (16 k-points, cell with vacuum): 16 s (15 atoms, 2 steps) and 17 s (10 atoms, 4 steps) on 4 vCPUs (AMD EPYC).", "r²SCAN+rVV10 single point, 3 runs (cell with vacuum): from 14 s (25 atoms, 16 k-points) to 21 s (30 atoms, 15 k-points) on 16 vCPUs (AMD EPYC), summing to 49 s.", "r²SCAN+rVV10 single point, 9 runs: from 7 s (5 atoms, 128 k-points) to 32 s (20 atoms, 15 k-points, cell with vacuum) on 4 vCPUs (AMD EPYC), summing to 1.9 min.", "r²SCAN+rVV10 single point with band energies, 3 runs (cell with vacuum): from 12 s (15 atoms, 25 k-points, bands at 23 k-points) to 39 s (30 atoms, 15 k-points, bands at 32 k-points) on 16 vCPUs (AMD EPYC), summing to 82 s.", "r²SCAN+rVV10 single point with band energies, 2 runs (5 atoms, bands at 1 k-point): 5 s (64 k-points) and 5 s (75 k-points) on 4 vCPUs (AMD EPYC).", "HSE06 single point with band energies (5 atoms, 64 k-points, bands at 1 k-point): 7 s on 16 vCPUs (AMD EPYC).", "HSE06 single point, 3 runs (cell with vacuum): from 12 s (10 atoms, 9 k-points) to 28 s (20 atoms, 9 k-points) on 16 vCPUs (AMD EPYC), summing to 61 s.", "Together these used 3.6 vCPU-hours.", "These runs were for 3 cuts of its faces together."]}}